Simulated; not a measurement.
{"formula": "Ta2SeS2", "space_group": "P2_1/m", "property": "relaxed structure and formation energy", "method": {"name": "r²SCAN", "program": "dft", "known_error": "On compounds other than oxides and halides in our tests, it missed measured formation enthalpies by 0.06 eV per atom and volumes by 1.6% on average. Its competing phases and elements may have used one too. Put on one zero, their energies agreed within 0.13 meV per atom in nine of ten, but about one magnetic run in fifty ended in another state."}, "notes": ["A learned potential took the relaxation's first steps, and DFT finished it. No distortion of lower symmetry was looked for, except any that an order of spins or orbitals brings, so the crystal may be unstable against one.", "The values with spin–orbit coupling rest on a further run, with no atom moved. All the others leave it out.", "The hull is built from a list of measured and predicted phases of these elements, in the same method. Most of those were relaxed by a learned potential and then loosely by DFT, which in a few left the potential's cell as it was.", "In our tests the cohesive energies of 22 transition metals missed by 0.4 eV per atom on average, and a compound carries its elements' errors in proportion.", "The states at the Fermi level are averaged over about 0.1 eV.", "A label such as Ta1 counts that element's sites, in the structure's order.", "The formation energy is relative to bcc Ta, trigonal Se and orthorhombic S₈.", "Our list of phases has no other structure of this formula, so none was compared."], "structure": {"cell": {"a": 6.346, "b": 3.401, "c": 9.041, "beta": 104.09}, "sites": [["Ta", "2e", 0.1203, 0.25, 0.1312], ["Ta", "2e", 0.3261, 0.25, 0.5096], ["Se", "2e", 0.9731, 0.25, 0.659], ["S", "2e", 0.5136, 0.25, 0.3019], ["S", "2e", 0.7381, 0.25, 0.0101]], "relaxed_in": "r²SCAN", "before_relaxation": {"source": "a calculated one from the Alexandria database", "space_group": "P2_1/m", "cell": {"a": 6.408, "b": 3.389, "c": 9.071, "beta": 104.3}, "sites": [["Ta", "2e", 0.1201, 0.25, 0.1322], ["Ta", "2e", 0.3238, 0.25, 0.5088], ["Se", "2e", 0.9767, 0.25, 0.6585], ["S", "2e", 0.5117, 0.25, 0.3016], ["S", "2e", 0.7384, 0.25, 0.0113]]}}, "values": {"formation_energy_eV_per_atom": -1.073, "energy_above_hull_meV_per_atom": 28, "cohesive_energy_eV_per_atom": 5.94, "band_gap_eV": 0.0, "states_at_fermi_level_per_eV_per_atom": 0.41, "unenhanced_sommerfeld_coefficient_mJ_per_K2_per_mol_of_atoms": 0.96, "density_g_per_cm3": 8.86, "volume_Å3_per_atom": 18.92, "magnetic_order": "none", "formation_energy_with_spin_orbit_eV_per_atom": -1.069, "band_gap_with_spin_orbit_eV": 0.0, "states_at_fermi_level_with_spin_orbit_per_eV_per_atom": 0.39, "dimensions_of_bonding": 3, "is_polar": false, "nearest_neighbours_Å": {"Ta–S": 2.41, "Ta–Se": 2.72}, "neighbours": {"Ta1": "4 S (1 at 2.41, 2 at 2.43 and 1 at 2.60 Å), 2 Se at 2.72 Å and 5 Ta (2 at 3.01, 1 at 3.35 and 2 at 3.40 Å) [TaS₄Se₂ octahedron, angles 77 to 103°]", "Ta2": "3 S (2 at 2.45 and 1 at 2.46 Å), 3 Se (2 at 2.72 and 1 at 2.88 Å) and 5 Ta (2 at 2.82, 1 at 3.35 and 2 at 3.40 Å) [TaS₃Se₃ octahedron, angles 75 to 110°]", "Se": "5 Ta (4 at 2.72 and 1 at 2.88 Å)", "S1": "4 Ta (2 at 2.45, 1 at 2.46 and 1 at 2.60 Å)", "S2": "3 Ta (1 at 2.41 and 2 at 2.43 Å)"}, "lowest_mixture_of_other_formulas": [{"formula": "Ta2S3", "space_group": "P6_322", "share_of_atoms": 0.633, "formation_energy_eV_per_atom": -1.215, "structure_is_by_analogy": true}, {"formula": "Ta7Se12", "space_group": "C2/m", "share_of_atoms": 0.317, "formation_energy_eV_per_atom": -0.907, "structure_is_by_analogy": true}, {"formula": "Ta3S2", "space_group": "Aem2", "share_of_atoms": 0.05, "formation_energy_eV_per_atom": -0.88, "structure_is_from": "the Materials Project"}], "energy_above_that_mixture_meV_per_atom": 28}, "notes_on_the_results": {"notes": ["Through its 2 Se and 4 S, Ta1 shares a face with 1 Ta, edges with 4 Ta, and corners with 6 Ta (Ta–S/Se–Ta 123 to 131°). Through its 3 Se and 3 S, Ta2 shares a face with 1 Ta, edges with 6 Ta, and corners with 6 Ta (Ta–S/Se–Ta 123 to 131°).", "The relaxed crystal is itself among the listed phases, one from Alexandria.", "No lower state came from starting with parallel or opposed spins. The first, coarse run had moments, which died in the relaxation."]}, "run_times": {"relaxation_and_ground_state": ["The learned potential PET-MAD, first guess at the structure, which DFT may not use (10 atoms): 12 s on 4 vCPUs (Intel Xeon).", "r²SCAN single point, 4 runs (10 atoms): from 12 s (180 k-points, light settings) to 19 s (48 k-points, spin-polarised) on 4 vCPUs (AMD EPYC), summing to 62 s.", "r²SCAN single point, 9 runs: from 7 s (10 atoms, 168 k-points, spin-polarised, light settings) to 24 s (20 atoms, 84 k-points, spin-polarised, light settings) on 16 vCPUs (AMD EPYC), summing to 2.1 min.", "r²SCAN relaxation, 2 runs (10 atoms, 192 k-points, spin-polarised, 7 steps): 31 to 32 s each on 16 vCPUs (AMD EPYC).", "r²SCAN single point with band energies (10 atoms, 252 k-points, bands at 327 k-points): 15 s on 16 vCPUs (AMD EPYC).", "r²SCAN single point with density of states (10 atoms, 120 k-points, 960-point k-mesh for the density of states): 16 s on 16 vCPUs (AMD EPYC).", "r²SCAN+SOC single point with density of states (10 atoms, 120 k-points, 960-point k-mesh for the density of states): 48 s on 16 vCPUs (AMD EPYC).", "Together these used 76 vCPU-minutes."]}}